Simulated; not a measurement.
{"formula": "Mn4OF8", "space_group": "Cc", "property": "band gap", "method": {"name": "HSE06, without phonons or spin–orbit coupling", "program": "dft", "known_error": "In our tests on 44 magnetic insulators of 3d metals, HSE06 missed the measured gap, mostly an edge of absorption, by 0.7 eV on average, and was usually too wide."}, "notes": ["Whether the gap is direct is judged in the zone of the magnetic cell, which is twice as large as the crystal's primitive cell and folds its bands.", "Excitations within a partly filled d shell can absorb light far below this gap.", "The remaining notes are on the crystal's structure and ground state.", "r²SCAN+U can choose the wrong magnetic order, or give one to a crystal that really has none."], "caution": "The crystal's structure or ground state is in some doubt; see the notes after the results.", "structure": {"cell": {"a": 9.86, "b": 5.072, "c": 14.268, "beta": 94.32}, "sites": [["Mn", "4a", 0, 0.0162, 0], ["Mn", "4a", 0.0099, 0.0137, 0.3009], ["Mn", "4a", 0.1867, 0.421, 0.4186], ["Mn", "4a", 0.1858, 0.4699, 0.6548], ["O", "4a", 0.0002, 0.2313, 0.4055], ["F", "4a", 0.0325, 0.2244, 0.7041], ["F", "4a", 0.0362, 0.3132, 0.0762], ["F", "4a", 0.1604, 0.1597, 0.5504], ["F", "4a", 0.1402, 0.1927, 0.8832], ["F", "4a", 0.161, 0.2815, 0.2694], ["F", "4a", 0.3098, 0.4231, 0.0421], ["F", "4a", 0.3539, 0.3422, 0.7358], ["F", "4a", 0.3824, 0.287, 0.4053]], "relaxed_in": "r²SCAN+U (U = 1.7 eV on Mn)", "starting_structure": "a calculated one from the Materials Project"}, "values": {"band_gap_eV": 2.83, "gap_type": "direct", "least_direct_gap_eV": 2.83, "sizes_of_the_largest_moments_within_atomic_spheres_μB": {"Mn": 4.21}}, "ground_state": {"method": "r²SCAN+U", "program": "dft", "energy_above_hull_meV_per_atom": 82, "band_gap_eV": 1.54, "magnetic_order": "antiferromagnetic"}, "notes_on_the_results": {"notes": ["The remaining notes are on the crystal's structure and ground state.", "The crystal's relaxation moved far from the starting structure."]}, "run_times": {"this_property": ["HSE06 single point with band energies (52 atoms, 12 k-points, bands at 6 k-points, spin-polarised): 93 s on 32 vCPUs (AMD EPYC)."]}}